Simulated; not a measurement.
{"series": "A free film of a compound in the phase antipolar orthorhombic (Pbca) with (100) faces, 6 layers of cations thick, at its crystal's own lattice, with 1 × (H2O taken up) on each face of the cell", "what_changes": "the compound", "about": "These values are gathered from the members' own records, and the series may have further members that aren't given here. A pair of members is compared in the methods that have both. The methods disagree on it if two put it in opposite orders, each by more than any stated margin, and it's otherwise too close to tell if one is within that margin. Signs are counted likewise. A percentage is null where the mean size is within the margin. Agreement between methods doesn't show that they're right.", "quantities": [{"quantity": "the mean surface energy of its two faces, against free H2O at 0 K, in J/m²", "methods_and_checks": ["Single points, in VASP unless another code is named, on r²SCAN+rVV10 structures that the learned potential PET-MAD searched, at 0 K with static nuclei. One-shot HSE06 is HSE06's energy and levels on r²SCAN+rVV10's orbitals, without self-consistency. r²SCAN+rVV10's adsorption energies of water, with no vibrations, against 10 heats measured on oxides' powders: 39% off on average (our mark is 25%), and 10 are too large in size; the changes between them are 59% off (mark 50%), and 26 of 33 go the right way. This missed our marks. r²SCAN+rVV10's adsorption energies of water and ammonia, with no vibrations, against 6 from thermal desorption off single faces of TiO2 and MgO: 24% off on average (our mark is 25%), and 5 are too large in size; the changes between them are 40% off (mark 50%), and 6 of 6 go the right way. This met our marks. r²SCAN+rVV10's surface energies with water, against 7 measured on powders: 62% off on average (our mark is 25%), and 0 are too large in size; the changes between them are 92% off (mark 50%), and 13 of 17 go the right way. This missed our marks. A search with twice the effort, from another seed, found a lower form, by over 0.02 J/m², in 3 of 34 films with an ending or moved ions that keep their phase. The largest gain was 0.09 J/m², or 8% of their mean surface energy. The records give the forms so found, but a film with no such start may have missed as much."], "members": [{"member": "HfO2", "note": "The bare film that its change counts from is only metastable, 0.37 J/m² over one that has left the phase, in r²SCAN+rVV10.", "r²SCAN+rVV10": 1.072, "r²SCAN": 0.9, "PBEsol": 0.782, "LDA": 0.758, "one-shot HSE06": 0.846, "HSE06": 0.839}, {"member": "ZrO2", "note": "The bare film that its change counts from is only metastable, 0.33 J/m² over one that has left the phase, in r²SCAN+rVV10.", "r²SCAN+rVV10": 0.964, "r²SCAN": 0.807, "PBEsol": 0.693, "LDA": 0.676, "one-shot HSE06": 0.764, "HSE06": 0.759}, {"member": "Hf0.5Zr0.5O2", "note": "The bare film that its change counts from is only metastable, 0.36 J/m² over one that has left the phase, in r²SCAN+rVV10.", "r²SCAN+rVV10": 1.006, "r²SCAN": 0.844, "PBEsol": 0.728, "LDA": 0.706, "one-shot HSE06": 0.802, "HSE06": 0.796}], "agreement": {"margin": 0.02, "all methods": {"on_each_member's_sign": {"agree": 3, "disagree": 0}, "on_each_pair's_order": {"agree": 3, "disagree": 0}}, "r²SCAN against r²SCAN+rVV10": {"on_each_member's_sign": {"agree": 3, "disagree": 0}, "on_each_pair's_order": {"agree": 3, "disagree": 0}, "mean_difference": -0.164, "mean_absolute_difference_as_percent_of_the_mean_size": 16.1, "mean_absolute_difference_in_changes_between_members_as_percent_of_their_mean_size": 13.9}, "PBEsol against r²SCAN+rVV10": {"on_each_member's_sign": {"agree": 3, "disagree": 0}, "on_each_pair's_order": {"agree": 3, "disagree": 0}, "mean_difference": -0.28, "mean_absolute_difference_as_percent_of_the_mean_size": 27.6, "mean_absolute_difference_in_changes_between_members_as_percent_of_their_mean_size": 17.6}, "LDA against r²SCAN+rVV10": {"on_each_member's_sign": {"agree": 3, "disagree": 0}, "on_each_pair's_order": {"agree": 3, "disagree": 0}, "mean_difference": -0.301, "mean_absolute_difference_as_percent_of_the_mean_size": 29.7, "mean_absolute_difference_in_changes_between_members_as_percent_of_their_mean_size": 24.1}, "one-shot HSE06 against r²SCAN+rVV10": {"on_each_member's_sign": {"agree": 3, "disagree": 0}, "on_each_pair's_order": {"agree": 3, "disagree": 0}, "mean_difference": -0.21, "mean_absolute_difference_as_percent_of_the_mean_size": 20.7, "mean_absolute_difference_in_changes_between_members_as_percent_of_their_mean_size": 24.1}, "HSE06 against r²SCAN+rVV10": {"on_each_member's_sign": {"agree": 3, "disagree": 0}, "on_each_pair's_order": {"agree": 3, "disagree": 0}, "mean_difference": -0.216, "mean_absolute_difference_as_percent_of_the_mean_size": 21.3, "mean_absolute_difference_in_changes_between_members_as_percent_of_their_mean_size": 25.9}}}, {"quantity": "the film's energy over the compound's usual crystal, against free H2O at 0 K, in meV per cation", "methods_and_checks": ["Single points, in VASP unless another code is named, on r²SCAN+rVV10 structures that the learned potential PET-MAD searched, at 0 K with static nuclei. One-shot HSE06 is HSE06's energy and levels on r²SCAN+rVV10's orbitals, without self-consistency. r²SCAN+rVV10's adsorption energies of water, with no vibrations, against 10 heats measured on oxides' powders: 39% off on average (our mark is 25%), and 10 are too large in size; the changes between them are 59% off (mark 50%), and 26 of 33 go the right way. This missed our marks. r²SCAN+rVV10's adsorption energies of water and ammonia, with no vibrations, against 6 from thermal desorption off single faces of TiO2 and MgO: 24% off on average (our mark is 25%), and 5 are too large in size; the changes between them are 40% off (mark 50%), and 6 of 6 go the right way. This met our marks. r²SCAN+rVV10's surface energies with water, against 7 measured on powders: 62% off on average (our mark is 25%), and 0 are too large in size; the changes between them are 92% off (mark 50%), and 13 of 17 go the right way. This missed our marks. A search with twice the effort, from another seed, found a lower form, by over 0.02 J/m², in 3 of 34 films with an ending or moved ions that keep their phase. The largest gain was 0.09 J/m², or 8% of their mean surface energy. The records give the forms so found, but a film with no such start may have missed as much."], "members": [{"member": "HfO2", "note": "The bare film that its change counts from is only metastable, 0.37 J/m² over one that has left the phase, in r²SCAN+rVV10.", "r²SCAN+rVV10": 317.1, "r²SCAN": 290.4, "PBEsol": 256.2, "LDA": 236.2, "one-shot HSE06": 288.5, "HSE06": 287.2}, {"member": "ZrO2", "note": "The bare film that its change counts from is only metastable, 0.33 J/m² over one that has left the phase, in r²SCAN+rVV10.", "r²SCAN+rVV10": 289.4, "r²SCAN": 264.5, "PBEsol": 234.0, "LDA": 214.5, "one-shot HSE06": 267.1, "HSE06": 266.3}, {"member": "Hf0.5Zr0.5O2", "note": "The bare film that its change counts from is only metastable, 0.36 J/m² over one that has left the phase, in r²SCAN+rVV10.", "r²SCAN+rVV10": 299.0, "r²SCAN": 273.8, "PBEsol": 241.8, "LDA": 221.6, "one-shot HSE06": 275.9, "HSE06": 275.2}], "agreement": {"margin": 3.0, "all methods": {"on_each_member's_sign": {"agree": 3, "disagree": 0}, "on_each_pair's_order": {"agree": 3, "disagree": 0}}, "r²SCAN against r²SCAN+rVV10": {"on_each_member's_sign": {"agree": 3, "disagree": 0}, "on_each_pair's_order": {"agree": 3, "disagree": 0}, "mean_difference": -25.6, "mean_absolute_difference_as_percent_of_the_mean_size": 8.5, "mean_absolute_difference_in_changes_between_members_as_percent_of_their_mean_size": 6.5}, "PBEsol against r²SCAN+rVV10": {"on_each_member's_sign": {"agree": 3, "disagree": 0}, "on_each_pair's_order": {"agree": 3, "disagree": 0}, "mean_difference": -57.8, "mean_absolute_difference_as_percent_of_the_mean_size": 19.2, "mean_absolute_difference_in_changes_between_members_as_percent_of_their_mean_size": 19.9}, "LDA against r²SCAN+rVV10": {"on_each_member's_sign": {"agree": 3, "disagree": 0}, "on_each_pair's_order": {"agree": 3, "disagree": 0}, "mean_difference": -77.7, "mean_absolute_difference_as_percent_of_the_mean_size": 25.8, "mean_absolute_difference_in_changes_between_members_as_percent_of_their_mean_size": 21.7}, "one-shot HSE06 against r²SCAN+rVV10": {"on_each_member's_sign": {"agree": 3, "disagree": 0}, "on_each_pair's_order": {"agree": 3, "disagree": 0}, "mean_difference": -24.7, "mean_absolute_difference_as_percent_of_the_mean_size": 8.2, "mean_absolute_difference_in_changes_between_members_as_percent_of_their_mean_size": 22.7}, "HSE06 against r²SCAN+rVV10": {"on_each_member's_sign": {"agree": 3, "disagree": 0}, "on_each_pair's_order": {"agree": 3, "disagree": 0}, "mean_difference": -25.6, "mean_absolute_difference_as_percent_of_the_mean_size": 8.5, "mean_absolute_difference_in_changes_between_members_as_percent_of_their_mean_size": 24.5}}}, {"quantity": "the film's gap, in eV", "methods_and_checks": ["Single points, in VASP unless another code is named, on r²SCAN+rVV10 structures that the learned potential PET-MAD searched, at 0 K with static nuclei. One-shot HSE06 is HSE06's energy and levels on r²SCAN+rVV10's orbitals, without self-consistency. The crystals' ionisation energies in HSE06, one-shot or self-consistent, against 9 from photoemission on oxides and GaN: 7% off on average (our mark is 10%), and 3 are too large in size; the changes between them are 71% off (mark 50%), and 24 of 27 go the right way. This missed our marks. A search with twice the effort, from another seed, found a lower form, by over 0.02 J/m², in 3 of 34 films with an ending or moved ions that keep their phase. The largest gain was 0.09 J/m², or 8% of their mean surface energy. The records give the forms so found, but a film with no such start may have missed as much. With hydrogen on the faces, the levels depend on which of several nearly tied arrangements is lowest. In 33 of our first 94 watered films with several forms, those within 0.1 eV of each other differed by over 0.5 eV in the vacuum's step, and by up to 1.9 eV, or 30% of an ionisation energy. One-shot gaps are wider than self-consistent ones by 10% in TiO2, 32% in CeO2, and within 5% of them in our other compounds that had both."], "members": [{"member": "HfO2", "note": "The bare film that its change counts from is only metastable, 0.37 J/m² over one that has left the phase, in r²SCAN+rVV10.", "r²SCAN+rVV10": 4.76, "one-shot HSE06": 6.04, "HSE06": 5.92}, {"member": "ZrO2", "note": "The bare film that its change counts from is only metastable, 0.33 J/m² over one that has left the phase, in r²SCAN+rVV10.", "r²SCAN+rVV10": 4.27, "one-shot HSE06": 5.52, "HSE06": 5.41}, {"member": "Hf0.5Zr0.5O2", "note": "The bare film that its change counts from is only metastable, 0.36 J/m² over one that has left the phase, in r²SCAN+rVV10.", "r²SCAN+rVV10": 4.44, "one-shot HSE06": 5.7, "HSE06": 5.59}], "agreement": {"margin": 0.05, "all methods": {"on_each_member's_sign": {"agree": 3, "disagree": 0}, "on_each_pair's_order": {"agree": 3, "disagree": 0}}, "one-shot HSE06 against r²SCAN+rVV10": {"on_each_member's_sign": {"agree": 3, "disagree": 0}, "on_each_pair's_order": {"agree": 3, "disagree": 0}, "mean_difference": 1.26, "mean_absolute_difference_as_percent_of_the_mean_size": 28.1, "mean_absolute_difference_in_changes_between_members_as_percent_of_their_mean_size": 6.1}, "HSE06 against r²SCAN+rVV10": {"on_each_member's_sign": {"agree": 3, "disagree": 0}, "on_each_pair's_order": {"agree": 3, "disagree": 0}, "mean_difference": 1.15, "mean_absolute_difference_as_percent_of_the_mean_size": 25.6, "mean_absolute_difference_in_changes_between_members_as_percent_of_their_mean_size": 4.1}}}, {"quantity": "the crystal's ionisation energy through the film's faces, as their mean, in eV", "methods_and_checks": ["Single points, in VASP unless another code is named, on r²SCAN+rVV10 structures that the learned potential PET-MAD searched, at 0 K with static nuclei. One-shot HSE06 is HSE06's energy and levels on r²SCAN+rVV10's orbitals, without self-consistency. The crystals' ionisation energies in HSE06, one-shot or self-consistent, against 9 from photoemission on oxides and GaN: 7% off on average (our mark is 10%), and 3 are too large in size; the changes between them are 71% off (mark 50%), and 24 of 27 go the right way. This missed our marks. A search with twice the effort, from another seed, found a lower form, by over 0.02 J/m², in 3 of 34 films with an ending or moved ions that keep their phase. The largest gain was 0.09 J/m², or 8% of their mean surface energy. The records give the forms so found, but a film with no such start may have missed as much. With hydrogen on the faces, the levels depend on which of several nearly tied arrangements is lowest. In 33 of our first 94 watered films with several forms, those within 0.1 eV of each other differed by over 0.5 eV in the vacuum's step, and by up to 1.9 eV, or 30% of an ionisation energy. One-shot gaps are wider than self-consistent ones by 10% in TiO2, 32% in CeO2, and within 5% of them in our other compounds that had both."], "members": [{"member": "HfO2", "note": "The bare film that its change counts from is only metastable, 0.37 J/m² over one that has left the phase, in r²SCAN+rVV10.", "r²SCAN+rVV10": 7.07, "one-shot HSE06": 7.84, "HSE06": 7.87}, {"member": "ZrO2", "note": "The bare film that its change counts from is only metastable, 0.33 J/m² over one that has left the phase, in r²SCAN+rVV10.", "r²SCAN+rVV10": 7.03, "one-shot HSE06": 7.78, "HSE06": 7.82}, {"member": "Hf0.5Zr0.5O2", "note": "The bare film that its change counts from is only metastable, 0.36 J/m² over one that has left the phase, in r²SCAN+rVV10.", "r²SCAN+rVV10": 6.97, "one-shot HSE06": 7.73, "HSE06": 7.76}], "agreement": {"margin": 0.05, "all methods": {"on_each_member's_sign": {"agree": 3, "disagree": 0}, "on_each_pair's_order": {"agree": 1, "disagree": 0, "too_close_to_tell": 2}}, "one-shot HSE06 against r²SCAN+rVV10": {"on_each_member's_sign": {"agree": 3, "disagree": 0}, "on_each_pair's_order": {"agree": 1, "disagree": 0, "too_close_to_tell": 2}, "mean_difference": 0.76, "mean_absolute_difference_as_percent_of_the_mean_size": 10.8, "mean_absolute_difference_in_changes_between_members_as_percent_of_their_mean_size": 20.0}, "HSE06 against r²SCAN+rVV10": {"on_each_member's_sign": {"agree": 3, "disagree": 0}, "on_each_pair's_order": {"agree": 2, "disagree": 0, "too_close_to_tell": 1}, "mean_difference": 0.793, "mean_absolute_difference_as_percent_of_the_mean_size": 11.3, "mean_absolute_difference_in_changes_between_members_as_percent_of_their_mean_size": 10.0}}}, {"quantity": "the energy of the change from the bare film, against free H2O at 0 K, in eV for each (H2O taken up)", "methods_and_checks": ["Single points, in VASP unless another code is named, on r²SCAN+rVV10 structures that the learned potential PET-MAD searched, at 0 K with static nuclei. One-shot HSE06 is HSE06's energy and levels on r²SCAN+rVV10's orbitals, without self-consistency. r²SCAN+rVV10's adsorption energies of water, with no vibrations, against 10 heats measured on oxides' powders: 39% off on average (our mark is 25%), and 10 are too large in size; the changes between them are 59% off (mark 50%), and 26 of 33 go the right way. This missed our marks. r²SCAN+rVV10's adsorption energies of water and ammonia, with no vibrations, against 6 from thermal desorption off single faces of TiO2 and MgO: 24% off on average (our mark is 25%), and 5 are too large in size; the changes between them are 40% off (mark 50%), and 6 of 6 go the right way. This met our marks. r²SCAN+rVV10's surface energies with water, against 7 measured on powders: 62% off on average (our mark is 25%), and 0 are too large in size; the changes between them are 92% off (mark 50%), and 13 of 17 go the right way. This missed our marks. A search with twice the effort, from another seed, found a lower form, by over 0.02 J/m², in 3 of 34 films with an ending or moved ions that keep their phase. The largest gain was 0.09 J/m², or 8% of their mean surface energy. The records give the forms so found, but a film with no such start may have missed as much."], "members": [{"member": "HfO2", "note": "The bare film that its change counts from is only metastable, 0.37 J/m² over one that has left the phase, in r²SCAN+rVV10.", "r²SCAN+rVV10": -2.132, "r²SCAN": -1.989, "PBEsol": -1.914, "LDA": -2.315, "one-shot HSE06": -1.824, "HSE06": -1.826}, {"member": "ZrO2", "note": "The bare film that its change counts from is only metastable, 0.33 J/m² over one that has left the phase, in r²SCAN+rVV10.", "r²SCAN+rVV10": -1.928, "r²SCAN": -1.789, "PBEsol": -1.725, "LDA": -2.127, "one-shot HSE06": -1.656, "HSE06": -1.659}, {"member": "Hf0.5Zr0.5O2", "note": "The bare film that its change counts from is only metastable, 0.36 J/m² over one that has left the phase, in r²SCAN+rVV10.", "r²SCAN+rVV10": -2.034, "r²SCAN": -1.889, "PBEsol": -1.823, "LDA": -2.227, "one-shot HSE06": -1.732, "HSE06": -1.732}], "agreement": {"margin": 0.03, "all methods": {"on_each_member's_sign": {"agree": 3, "disagree": 0}, "on_each_pair's_order": {"agree": 3, "disagree": 0}}, "r²SCAN against r²SCAN+rVV10": {"on_each_member's_sign": {"agree": 3, "disagree": 0}, "on_each_pair's_order": {"agree": 3, "disagree": 0}, "mean_difference": 0.142, "mean_absolute_difference_as_percent_of_the_mean_size": 7.0, "mean_absolute_difference_in_changes_between_members_as_percent_of_their_mean_size": 2.9}, "PBEsol against r²SCAN+rVV10": {"on_each_member's_sign": {"agree": 3, "disagree": 0}, "on_each_pair's_order": {"agree": 3, "disagree": 0}, "mean_difference": 0.211, "mean_absolute_difference_as_percent_of_the_mean_size": 10.4, "mean_absolute_difference_in_changes_between_members_as_percent_of_their_mean_size": 7.4}, "LDA against r²SCAN+rVV10": {"on_each_member's_sign": {"agree": 3, "disagree": 0}, "on_each_pair's_order": {"agree": 3, "disagree": 0}, "mean_difference": -0.192, "mean_absolute_difference_as_percent_of_the_mean_size": 9.4, "mean_absolute_difference_in_changes_between_members_as_percent_of_their_mean_size": 7.8}, "one-shot HSE06 against r²SCAN+rVV10": {"on_each_member's_sign": {"agree": 3, "disagree": 0}, "on_each_pair's_order": {"agree": 3, "disagree": 0}, "mean_difference": 0.294, "mean_absolute_difference_as_percent_of_the_mean_size": 14.5, "mean_absolute_difference_in_changes_between_members_as_percent_of_their_mean_size": 17.6}, "HSE06 against r²SCAN+rVV10": {"on_each_member's_sign": {"agree": 3, "disagree": 0}, "on_each_pair's_order": {"agree": 3, "disagree": 0}, "mean_difference": 0.292, "mean_absolute_difference_as_percent_of_the_mean_size": 14.4, "mean_absolute_difference_in_changes_between_members_as_percent_of_their_mean_size": 18.1}}}, {"quantity": "the mean surface stress, in N/m", "methods_and_checks": ["Single points, in VASP unless another code is named, on r²SCAN+rVV10 structures that the learned potential PET-MAD searched, at 0 K with static nuclei. One-shot HSE06 is HSE06's energy and levels on r²SCAN+rVV10's orbitals, without self-consistency. It hasn't been checked against measurements. A search with twice the effort, from another seed, found a lower form, by over 0.02 J/m², in 3 of 34 films with an ending or moved ions that keep their phase. The largest gain was 0.09 J/m², or 8% of their mean surface energy. The records give the forms so found, but a film with no such start may have missed as much."], "members": [{"member": "HfO2", "note": "The bare film that its change counts from is only metastable, 0.37 J/m² over one that has left the phase, in r²SCAN+rVV10.", "r²SCAN+rVV10": -1.3}, {"member": "ZrO2", "note": "The bare film that its change counts from is only metastable, 0.33 J/m² over one that has left the phase, in r²SCAN+rVV10.", "r²SCAN+rVV10": -1.19}, {"member": "Hf0.5Zr0.5O2", "note": "The bare film that its change counts from is only metastable, 0.36 J/m² over one that has left the phase, in r²SCAN+rVV10.", "r²SCAN+rVV10": -1.19}]}]}